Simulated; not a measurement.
{"formula": "TiTaB4", "space_group": "P6/mmm", "property": "electric field gradients and quadrupole couplings", "method": {"name": "r²SCAN", "program": "dft", "known_error": "In our tests on 74 crystals, 83 quadrupole couplings of various elements lay typically 10% from the measured ones, and within 25% four times in five, though small ones can be far off."}, "notes": ["The gradients are for atoms at rest. Vzz is the tensor's principal value of largest size. A coupling is the size of eQVzz/h, for the isotope's tabulated quadrupole moment Q (Stone, IAEA, INDC(NDS)-0833, 2021).", "Spin–orbit coupling is left out, which can move the gradients at and beside Ta. In our tests it moved some heavy elements' by next to nothing, and Bi's in Bi₂Se₃ by over half."], "caution": "Some of these results are doubtful; see the notes after them.", "structure": {"cell": {"a": 3.06, "c": 6.511}, "sites": [["Ti", "1a", 0, 0, 0], ["Ta", "1b", 0, 0, 0.5], ["B", "4h", "1/3", "2/3", 0.2432]], "relaxed_in": "r²SCAN", "starting_structure": "a calculated one from the Materials Project"}, "values": {"sites": {"Ti": {"Vzz_1e21_V_per_m2": 2.3, "asymmetry": 0.0, "isotope": "49Ti", "quadrupole_coupling_size_MHz": 13.7, "highest_NQR_line_MHz": 2.94}, "Ta": {"Vzz_1e21_V_per_m2": 8.38, "asymmetry": 0.0, "isotope": "181Ta", "quadrupole_coupling_size_MHz": 642, "highest_NQR_line_MHz": 138}, "B": {"Vzz_1e21_V_per_m2": 0.14, "asymmetry": 0.0, "Vzz_axis": "along c", "isotope": "11B", "quadrupole_coupling_size_MHz": 0.138, "highest_NQR_line_MHz": 0.069}}}, "ground_state": {"method": "r²SCAN", "program": "dft", "energy_above_hull_meV_per_atom": 11, "magnetic_order": "none"}, "notes_on_the_results": {"notes": ["By Löwdin's projections, B's p orbital along the axis of Vzz holds 0.93 electrons, and the two across it 0.86 each on average. These counts move charge from anions to cations, so they compare only between sites with like neighbours, and to about 0.03 electron. In our tests an imbalance of under 0.2 electron followed the gradient poorly.", "At Ti and Ta, a coarser mesh of k-points may change the gradient by up to a quarter, or by 0.04 × 10²¹ V/m² where it is small.", "The remaining notes are on the crystal's structure and ground state.", "Another structure of this formula, one from Alexandria in space group Immm, lies 7 meV per atom below the crystal."]}, "run_times": {"this_property": ["r²SCAN single point with electric field gradients, 2 runs (6 atoms): 8 s (4,410 k-points) and 11 s (9,477 k-points) on 4 vCPUs (AMD EPYC).", "r²SCAN single point (6 atoms, 2,048 k-points): 6 s on 4 vCPUs (AMD EPYC).", "Together these used 1.7 vCPU-minutes."]}}